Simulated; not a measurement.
{"formula": "Mo3Mn8Ir", "space_group": "P3m1", "property": "altermagnetism and spin splitting", "method": {"name": "r²SCAN", "program": "dft", "known_error": "Its classing of a given order agreed with a second analysis for all 137 antiferromagnets in our tests, so it is as sure as the calculated order and structure."}, "notes": ["The values leave out spin–orbit coupling.", "The remaining notes are on the crystal's structure and ground state.", "r²SCAN can give a metal moments that are too large, or that the real one lacks, and can choose the wrong order."], "caution": "The crystal's structure or ground state is in some doubt; see the notes after the results.", "values": {"is_altermagnet": false, "largest_spin_moment_within_a_sphere_μB": 2.89}, "structure": {"cell": {"a": 4.834, "c": 7.817}, "sites": [["Mo", "1a", 0, 0, 0], ["Mo", "1a", 0, 0, 0.3515], ["Mo", "1b", "1/3", "2/3", 0.4961], ["Mn", "1c", "2/3", "1/3", 0.4253], ["Mn", "1c", "2/3", "1/3", 0.9259], ["Mn", "3d", 0.4933, 0.5067, 0.1754], ["Mn", "3d", 0.8401, 0.1599, 0.6768], ["Ir", "1b", "1/3", "2/3", 0.8577]], "relaxed_in": "r²SCAN", "starting_structure": "a calculated one from the Alexandria database"}, "ground_state": {"method": "r²SCAN", "program": "dft", "energy_above_hull_meV_per_atom": 164, "magnetic_order": "antiferromagnetic"}, "notes_on_the_results": {"notes": ["In the calculated order, spins are opposed in 2/3 of the Mn4–Mn4 pairs at 2.32 Å and in 2/3 of the Mn3–Mn3 pairs at 2.32 Å. An element's sites are numbered as they come in the structure. The real crystal's pattern can be another.", "It isn't an altermagnet, since a translation takes one spin's atoms to the other's, which makes the two spins' bands the same at every k-point. None of the orders that were searched is one.", "The remaining notes are on the crystal's structure and ground state.", "A non-collinear magnetic order, of which none was calculated, is likely to be lower.", "In its magnetic order, a distortion strains the crystal by up to 0.3% and shifts atoms by up to 0.05 Å, which is averaged out in the structure that is given."]}}